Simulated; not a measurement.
{"formula": "Nb2CoAu", "space_group": "P4/mmm", "property": "altermagnetism and spin splitting", "method": {"name": "r²SCAN", "program": "dft", "known_error": "Its classing of a given order agreed with a second analysis for all 137 antiferromagnets in our tests, so it is as sure as the calculated order and structure."}, "notes": ["In the calculated order, spins are opposed in all of the Co–Co pairs at 2.80 Å and in none at 3.96 Å. The real crystal's pattern can be another.", "The values leave out spin–orbit coupling.", "The remaining notes are on the crystal's structure and ground state.", "r²SCAN puts the magnetic metals Cr, Fe and Co too low in energy beside many of their compounds, so one that has been made can seem unstable, most of all where that element is among its competing phases.", "r²SCAN can give a metal moments that are too large, or that the real one lacks, and can choose the wrong order."], "structure": {"cell": {"a": 2.803, "c": 8.059}, "sites": [["Nb", "2g", 0, 0, 0.2206], ["Co", "1c", 0.5, 0.5, 0], ["Au", "1d", 0.5, 0.5, 0.5]], "relaxed_in": "r²SCAN", "starting_structure": "a calculated one from the Alexandria database"}, "values": {"is_altermagnet": false, "largest_spin_moment_within_a_sphere_μB": 1.53}, "ground_state": {"method": "r²SCAN", "program": "dft", "energy_above_hull_meV_per_atom": 27, "magnetic_order": "antiferromagnetic"}, "notes_on_the_results": {"notes": ["It isn't an altermagnet, since a translation takes one spin's atoms to the other's, which makes the two spins' bands the same at every k-point. None of the orders that were searched is one."]}}